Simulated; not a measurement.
{"formula": "Sr2AgAu4Sb3", "space_group": "P-4m2", "property": "Bader charges", "method": {"name": "r²SCAN+rVV10, with Bader's analysis of the density", "program": "our DFT code", "known_error": "In our tests on over 100 crystals, our DFT code's and VASP's mean charges of an element differed by 0.01 e in the median, and by about 0.3 e at most, in perchlorates, where our DFT code's match a calculation with all the electrons."}, "notes": ["Sites are numbered by element in the order of the structure's list, and are given only where an element's atoms differ by 0.05 e or more.", "A Bader charge is not an oxidation state: in a salt it's usually smaller, and in an alloy it also counts how the atoms share the space.", "Our own script averages the atoms' charges, and gives any maximum of the density on a bond between two like atoms of a non-metal or metalloid to those atoms.", "Electrons between the atoms, as in an electride, count as an atom's unless the density has a maximum there.", "The values leave out spin–orbit coupling."], "values": {"mean_charges_e": {"Sr": 1.46, "Ag": -0.03, "Au": -0.74, "Sb": 0.02}, "charges_of_unlike_sites_e": {"Au1": -0.6, "Au2": -0.59, "Au3": -0.87, "Sb1": 0.07, "Sb2": -0.01}, "mean_basin_volumes_Å3": {"Sr": 20.0, "Ag": 21.1, "Au": 26.0, "Sb": 26.2}}, "structure": {"cell": {"a": 4.596, "c": 11.529}, "sites": [["Sr", "2g", 0, 0.5, 0.2535], ["Ag", "1a", 0, 0, 0], ["Au", "1c", 0.5, 0.5, 0.5], ["Au", "1d", 0, 0, 0.5], ["Au", "2g", 0, 0.5, 0.8651], ["Sb", "1b", 0.5, 0.5, 0], ["Sb", "2g", 0, 0.5, 0.6361]], "relaxed_in": "r²SCAN+rVV10", "starting_structure": "a calculated one from the Alexandria database"}, "ground_state": {"method": "r²SCAN+rVV10", "program": "our DFT code", "energy_above_hull_meV_per_atom": 74, "magnetic_order": "none"}, "run_times": {"this_property": ["Our DFT code, r²SCAN+rVV10 single point with Bader charges (10 atoms, 384 k-points): 69 s on 4 vCPUs (Intel Xeon)."]}}